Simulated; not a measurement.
{"formula": "LuCd2", "space_group": "P6/mmm", "property": "optical response and colour of a metal", "method": {"name": "r²SCAN", "program": "dft", "known_error": "In our tests on 21 metals, its reflectance near 633 nm missed the measured one by 4 percentage points in the median, but by 19 to 28 in copper, TiN and AuAl₂, and in an earlier test by 38 in VN."}, "notes": ["The spectrum is that of independent particles, without local fields or spin–orbit coupling. The free electrons' damping isn't calculated, but taken as 0.1 eV. The transitions between bands are smeared by 0.1 eV, and their lifetimes, which would smooth peaks and dips, are left out.", "A reflectance is a flat surface's at normal incidence, and the colour is that of its mirror reflection in daylight. They and ε are means over polarisations. The film is free-standing and has that mean ε, and the sunlight is AM1.5G. The sphere is far smaller than the wavelength, and a value for a range is a mean over photon energy. The dip is the lowest clear local minimum from 390 to 750 nm, and its place is only rough.", "The lowest plasmon is taken as the first energy at which ε₁ rises through zero with an ε₂ under 2, or under 5 if that zero is sharp. The strongest peak of energy loss can lie far higher."], "values": {"unscreened_plasma_energy_of_free_electrons_eV": 6.08, "least_unscreened_plasma_energy_over_polarisations_eV": 5.41, "polarisation_of_plasmon_and_onset": "along c", "lowest_plasmon_eV": 5.21, "interband_onset_eV": null, "reflectance_percent": {"450 nm": 48, "550 nm": 50, "633 nm": 61, "650 nm": 62}, "permittivity_at_633_nm": {"ε1": -8.4, "ε2": 12}, "dip_in_reflectance": {"wavelength_nm": 500, "reflectance_percent": 43}, "interband_ε2": {"0.5 eV": 18, "0.75 eV": 11, "1 eV": 16, "1.25 eV": 22, "1.5 eV": 20, "2 eV": 11, "3 eV": 11, "5 eV": 6.3}, "plasmonic_quality_−ε1/ε2_at_633_nm": 0.68, "colour_CIELAB": {"L*": 77, "a*": 9, "b*": 5, "C*": 10}, "sunlight_absorbed_by_an_opaque_piece_percent": 37, "daylight_through_a_10_nm_film_percent": 42, "width_of_hyperbolic_range_eV": 0.0, "absorption_of_a_small_sphere_in_water_um2_per_um3": {"400 to 700 nm": 22, "700 to 1350 nm": 5.9}, "mean_interband_ε2_from_800_to_2500_nm": 17}, "structure": {"cell": {"a": 4.876, "c": 3.359}, "sites": [["Lu", "1a", 0, 0, 0], ["Cd", "2d", "1/3", "2/3", 0.5]], "relaxed_in": "r²SCAN", "starting_structure": "a calculated one from the Materials Project"}, "ground_state": {"method": "r²SCAN", "program": "dft", "energy_above_hull_meV_per_atom": 0, "magnetic_order": "none"}, "notes_on_the_results": {"notes": ["The free electrons' plasma energy is 6.08 eV (5.4 across c and 7.2 along c). The plasmon is given for light polarised along c, where the crystal conducts best. With the transitions between bands, the lowest plasmon lies at 5.21 eV, where that polarisation's ε₁ rises through zero and ε₂, with the free electrons' part, is 3.6. With such a loss a zero counts only if its width is under a fifth of its energy, and this one's width is 0.72 eV. By axis, the lowest plasmons are: none under 8 eV (a zero at 2.28 eV is too damped) across c and 5.21 eV along c.", "Up to 8 eV, the mean ε₂ of the transitions between bands has local peaks of 23 at 1.4 eV and 12 at 2.8 eV. For light polarised along c, the ε₂ of the transitions between bands is already over 1 at 0.3 eV, the lowest energy that is looked at, so no onset is given. A clear window, in which it stays under 1 just above the plasmon, is looked for only where the plasmon lies under 5 eV.", "At 633 nm, by axis, ε is −4.7 + 10i across c and −16 + 17i along c. Depending on the polarisation, it reflects 54% across c and 73% along c, a contrast of 18 points by the unrounded values.", "The absorption of a small sphere of it in water has no strong, clear peak between 0.5 and 5 eV, but rises to 85 μm² per μm³ by 5 eV. The sphere's plasmon needs ε₁ near −3.5 and a small ε₂.", "From 2.28 eV to 2.95 eV, ε₁ is negative for one polarisation and positive for another, and that is the widest of several such stretches. But to count as hyperbolic it has to be larger in size than ε₂ in both, and no such range is 0.05 eV wide. Within that stretch it comes nearest at 2.56 eV, where ε is 4.7 + 11i across c and −4.7 + 8.0i along c."]}, "run_times": {"this_property": ["r²SCAN single point with independent-particle optics (3 atoms, 1,053 k-points, 60 bands, k·p interpolation between the k-points): 30 s on 4 vCPUs (Intel Xeon)."]}}